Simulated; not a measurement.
{"fragment": "O", "formula": "O", "covered_by": "F*, 12 in the cell, or 11.9 a nm²", "face": "Rh(111)", "about": "Part of a network of reactions for the thermal atomic layer deposition of Rh on itself. The slab was cut from the crystal at rev-vdW-DF2's lattice (a = 3.811 Å), and is 6.6 Å thick, with its lowest 50% of atoms held. In rev-vdW-DF2's tests of this slab with Cl, CO and an adatom, a finer k-mesh than the energies' moved an energy of adsorption by up to 0.01 eV (0.6%), a wider cell (where the site was the same) by 0.04 eV (2.1%), and more held layers by 0.06 eV (3.0%), where the percentages are of those energies' mean size. The clean slab has no moment in rev-vdW-DF2, but r²SCAN+rVV10 has a magnetic state that is 3 meV an atom lower, which isn't used.", "method": "Plane-wave PAW DFT in our DFT code. rev-vdW-DF2 made the structures and vibrations, from starts that learned potentials proposed, and r²SCAN+rVV10, optB88-vdW and RPBE are single points on those structures. optB88-vdW is close kin to rev-vdW-DF2, so their agreement shows little. RPBE has no dispersion, so it binds large fragments too weakly, to the slab and to each other. A star marks what is adsorbed. Energies are electronic, with no zero-point energy unless they say so. PET-MAD ran with D3 dispersion. The slab is Rh64, with its lowest 32 atoms held, in a cell of 1.01 nm² by 22.5 Å, with a dipole correction. Its k-mesh is 2×2 shifted for structures and 3×3 shifted for energies, which are extrapolated from a Gaussian smearing of 0.2 eV. Each energy had a search for lower electronic states. rev-vdW-DF2's also tested for a magnet, and the other methods have spin only where it found one. In a bond or a structure the slab's atoms are marked (s) and the layer's (l), and z is from the slab's highest atom under the layer alone. Atoms count as bonded within 1.22 times the sum of their covalent radii plus 0.1 Å, and hollows of different stacking aren't told apart. Wavenumbers are with the slab held still, so by the reduced mass the stretch of a bond to one of its atoms is too low, by up to about half where that atom is much the lighter. The layer is held still too, so the stretch of a heavy atom's bond to one of its light atoms can be several times too low. The layer's copies are spectators, and whatever the equation names is added to them. Every structure has that same count, which stay whole on the slab but are arranged anew, and its energy is taken against the layer alone, as its own search arranged it, which needn't be the lowest way. What is added can squeeze the spectators into the rest of a small cell, which can cost more than on a wide face at this coverage. Only a metal atom that is added, bare or in a complex, may bond to spectators, and not if one of its ligands is their like. Any other bond to one counts as another species, and so as another step. Whether such a layer would form, or last at a process's temperature, isn't tested here.", "the_layer_alone_in_rev-vdW-DF2": {"copies_by_their_bonds": {"F to 2 Rh": 6, "F to 1 Rh": 4, "F to 3 Rh": 2}}, "known_errors": ["Against 9 binding energies of H, O and small molecules on Ru, Rh and Ir, derived from measurements, the mean absolute error was 0.33 eV (29% of the mean size) in rev-vdW-DF2, 0.49 (43%) in r²SCAN+rVV10, 0.33 (29%) in optB88-vdW and 0.29 (25%) in RPBE. In rev-vdW-DF2, all of them were too strong. RPBE's error is mostly that of NH₃ and two alkanes, which it binds too weakly or not at all. In rev-vdW-DF2, 7 differences between them of over 0.2 eV (0.61 on average) were 25% off, and 100% had the right sign. So rev-vdW-DF2 missed our pass mark (0.2 eV and 25%, with differences under 50% off and 85% right in sign). Trends between faces are barely tested. No measured case had a halogen, a precursor or a large ligand, or was on Mo or a compound.", "That check is of clean faces. Among spectators only two values were checked, water's binding among O on Ru and CO's barrier to burning among O on Rh (with 0.44 of a layer, against the measured 0.5), and the mean absolute error was 0.18 eV (20% of the mean size) in rev-vdW-DF2, 0.33 (37%) in r²SCAN+rVV10, 0.18 (21%) in optB88-vdW and 0.27 (30%) in RPBE. These are too few for a pass.", "A lower arrangement may exist. A fragment that is no step's reactant has seldom had such a start.", "Of 161 random states and tops on covered faces, a search twice as long from another seed found one lower by over 0.1 eV for 29 (18%), by 1.12 eV at most, and only a higher one for 25. It found one for 1 of the 2 that had none.", "In 14 random cases with no spin in the narrower cells, VASP's r²SCAN+rVV10 gave the saddles' heights over their two ends within 0.008 eV of this program's on average (1.0% of their mean size), and 0.04 eV at worst."], "search": "The learned potential PET-MAD relaxed 72 starts, and then 48 changes to the lowest. Some were set aside, as it bonded to a spectator (10 starts). Another learned potential relaxed the lowest again. DFT relaxed 5 of the proposed structures.", "reaction": "H2O(g) → O* + H2(g)", "its_energy_eV": {"covered": {"rev-vdW-DF2": 1.11, "r²SCAN+rVV10": 1.22, "optB88-vdW": 1.1, "RPBE": 1.6, "range": "0.50 eV, 40% of their mean size (0.12 eV without RPBE)", "signs": "agree"}, "clean": {"rev-vdW-DF2": 0.21, "r²SCAN+rVV10": 0.17, "optB88-vdW": 0.16, "RPBE": 0.61}}, "rise_from_the_clean_face_eV": {"rev-vdW-DF2": 0.89, "r²SCAN+rVV10": 1.05, "optB88-vdW": 0.94, "RPBE": 0.99, "range": "0.16 eV, 17% of their mean size (0.16 eV without RPBE)", "signs": "agree"}, "in_rev-vdW-DF2": {"bonded": "O to 3 Rh", "bonded_on_the_clean_face": "O to 3 Rh", "bonds_to_the_slab_Å": {"O1–Rh(s)": [1.95, 1.95, 1.96]}, "bader_charge_e": -0.62, "work_function_eV": {"the_layer_alone": 8.14, "with_it": 8.34}, "wavenumbers_cm-1": "403 416 516", "to_the_nearest_spectators_Å": ["O1–F(l) 2.97", "O1–F(l) 2.98", "O1–F(l) 3.02"], "structure_Å": "O1 0.00 0.00 1.15; Rh(s) -1.37 -0.79 0.02; Rh(s) 1.38 -0.80 0.01; Rh(s) 0.00 1.58 0.02; F(l) -2.44 -1.64 1.58; F(l) 0.18 2.94 1.57; F(l) 0.07 -2.94 1.83"}, "run_times": ["a search for a fragment's layers with the learned potential PET-MAD (88 atoms): 1,709 s on 16 vCPUs (AMD EPYC).", "anneals by molecular dynamics, and relaxations with a learned potential, and not DFT (76 atoms): 104 s on one shared H100.", "relaxations with a learned potential, and not DFT, 2 runs (76 to 77 atoms): 2 s each on one shared H100.", "rev-vdW-DF2 relaxation of a slab in our DFT code, 9 runs (76 to 77 atoms): 56 to 174 s each on 16 vCPUs (AMD EPYC, Intel Xeon).", "rev-vdW-DF2 single point on a slab in our DFT code, with a search for lower electronic states, 3 runs (76 to 77 atoms): 21 to 437 s each on 16 vCPUs (AMD EPYC).", "a search for a fragment's poses with the learned potential PET-MAD (65 atoms): 32 s on 16 vCPUs (AMD EPYC).", "a search for a fragment's poses among spectators with the learned potential PET-MAD (77 atoms): 205 s on 16 vCPUs (AMD EPYC).", "r²SCAN+rVV10 single point on a slab in our DFT code, with a search for lower electronic states, 2 runs (76 to 77 atoms): 120 to 197 s each on 16 vCPUs (AMD EPYC, Intel Xeon).", "optB88-vdW single point on a slab in our DFT code, with a search for lower electronic states, 2 runs (76 to 77 atoms): 36 to 223 s each on 16 vCPUs (AMD EPYC, Intel Xeon).", "RPBE single point on a slab in our DFT code, with a search for lower electronic states, 2 runs (76 to 77 atoms): 35 s each on 16 vCPUs (AMD EPYC).", "rev-vdW-DF2 force constants of an adsorbate by finite differences in our DFT code (77 atoms): 255 s on 16 vCPUs (Intel Xeon)."]}